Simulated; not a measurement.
{"material": "amorphous Sb₄₂Se₅₈", "nominal_atomic_percent": {"Sb": 42.0, "Se": 58.0}, "how_its_cells_were_made": "A learned potential (a NEP) cooled 6 melts of about 100 atoms (starting temperature 1200 K) at 0.7 to 2.1 K/ps, under 0.3 GPa, and another, PET-MAD, annealed them. VASP, in r²SCAN+rVV10 without spin, then relaxed each glass's atoms and volume at 0 K. The melts were cooled under a load, which was chosen to bring six trial glasses near their measured densities. So fast a quench leaves more disorder than a real glass has, and the composition may really crystallise or unmix.", "remarks": ["Some of these results are doubtful; see the notes after them."], "cell": "Number 1 of 5. One cell's values scatter about the glass's.", "atoms_in_the_cell": {"Sb": 42, "Se": 58}, "structure": {"method": "A learned potential's quench, last relaxed in r²SCAN+rVV10 by our DFT code.", "cubic_cell_side_angstrom": 14.508, "positions_angstrom": {"Sb": [[3.33, 5.79, 10.08], [2.92, 0.09, 11.67], [3.21, 4.23, 0.52], [12.76, 10.62, 1.52], [13.61, 6.77, 3.48], [9.76, 3.88, 10.18], [0.08, 13.43, 7.14], [1.91, 11.66, 4.64], [5.61, 3.55, 7.14], [13.71, 6.91, 11.22], [10.29, 5.86, 6.81], [1.87, 10.97, 12.59], [5.79, 9.92, 5.95], [11.16, 1.22, 7.29], [13.74, 5.07, 0.22], [5.3, 9.64, 2.19], [7.15, 2.76, 3.25], [13.82, 14.36, 3.37], [6.39, 14.4, 13.26], [7.16, 13.43, 3.5], [9.11, 14.5, 10.88], [5.44, 2.78, 10.09], [8.62, 10.98, 9.35], [3.98, 1.22, 4.3], [6.39, 7.99, 12.53], [9.87, 3.25, 0.2], [12.71, 10.05, 9.84], [2.4, 5.23, 6.15], [13.78, 7.47, 7.16], [6.57, 5.48, 4.27], [11.34, 14.0, 0.16], [7.61, 6.25, 1.6], [11.48, 3.29, 3.88], [9.69, 8.1, 3.36], [13.73, 13.97, 11.17], [9.7, 9.59, 12.8], [10.16, 12.19, 6.3], [0.04, 2.55, 2.48], [4.63, 10.8, 9.59], [8.53, 11.59, 1.6], [13.52, 3.03, 10.91], [2.15, 7.82, 0.36]], "Se": [[7.8, 12.58, 7.44], [13.04, 2.52, 0.33], [11.52, 13.27, 8.29], [10.15, 9.7, 7.77], [1.6, 13.38, 2.69], [2.65, 13.42, 6.42], [2.28, 5.98, 2.27], [3.42, 9.25, 11.3], [5.4, 7.2, 0.49], [8.85, 1.78, 8.78], [3.65, 12.8, 13.37], [11.69, 7.66, 9.76], [7.24, 3.84, 0.64], [8.5, 10.32, 3.95], [6.6, 13.63, 10.74], [4.6, 8.28, 4.29], [8.41, 7.22, 5.54], [0.75, 5.44, 8.14], [0.34, 9.41, 8.49], [3.61, 9.85, 7.36], [0.82, 7.94, 5.07], [2.23, 1.92, 1.28], [5.78, 5.23, 10.91], [0.71, 0.72, 12.91], [13.62, 9.3, 12.22], [4.66, 3.64, 3.19], [10.84, 12.59, 2.39], [1.25, 12.22, 10.39], [8.8, 7.08, 12.72], [9.66, 3.55, 5.76], [12.09, 5.61, 12.8], [8.16, 1.8, 12.53], [5.53, 0.22, 2.05], [12.04, 4.19, 9.02], [6.69, 9.18, 9.37], [9.49, 12.77, 13.37], [6.19, 1.17, 5.67], [13.37, 12.15, 14.08], [11.97, 8.64, 4.44], [4.52, 1.72, 13.05], [13.17, 4.8, 5.24], [14.43, 1.13, 9.27], [10.65, 5.08, 2.18], [5.11, 11.79, 4.09], [11.64, 1.56, 11.84], [9.98, 0.23, 5.26], [14.17, 8.24, 0.71], [7.23, 10.33, 13.25], [4.41, 6.1, 7.63], [2.87, 3.26, 10.02], [1.34, 4.86, 13.2], [9.69, 1.28, 1.78], [8.48, 5.59, 8.65], [10.79, 9.05, 0.65], [3.15, 2.73, 6.66], [2.86, 10.1, 1.46], [13.85, 11.73, 5.3], [14.11, 1.06, 5.68]]}}, "density": {"method": "The volume that VASP's r²SCAN+rVV10 gave after the learned potential's quench.", "known_error": "It was about 4% under the measured density in 32 chalcogenide glasses and films.", "g_per_cm3": 5.27}, "thermal_conductivity": {"method": "Calculated by the harmonic theory of Allen and Feldman, in r²SCAN+rVV10 without spin, by our plane-wave PAW DFT code. That relaxed the cell's atoms again at its volume, to 0.003 eV/Å, and found its force constants by perturbation theory, at 300 eV and Γ. They were interpolated to 4×4×4 wavevectors, with the long-ranged forces of the Born charges. A mode's diffusivity sums its couplings to the others by the heat flux, and we gave that sum's delta function a Gaussian's standard deviation of 0.33 meV, which is four spacings of the lower half of the modes. The modes have Bose–Einstein statistics, and the structure is frozen at every temperature. Anharmonicity, the long free paths of sound waves, any electrons' heat and a film's interfaces are left out.", "known_error": "It usually reads low, and it failed its check on changes. For about 35 chalcogenide glasses and films at room temperature, it gave a median of about 0.75 of the measured value, and 0.6 to 1.15 for eight in ten. Most bulk selenides read about 0.7, as did Ge₂Sb₂Te₅, the best-measured film, while one laboratory's films and two Te-rich glasses mostly read high. It followed the changes among bulk Ge–Ga–Se glasses, but among like tellurides it did worse than assuming none. Other temperatures are unchecked, and many such glasses soften or crystallise below 600 K.", "at_300_k_w_per_m_k": 0.171, "along_x_y_and_z_at_300_k_w_per_m_k": [0.163, 0.181, 0.169], "by_temperature_w_per_m_k": {"100 K": 0.153, "150 K": 0.163, "200 K": 0.168, "250 K": 0.17, "300 K": 0.171, "400 K": 0.172, "500 K": 0.173, "600 K": 0.173}}, "dielectric_response": {"method": "Perturbation theory in r²SCAN+rVV10 by our DFT code, on one shifted k-point, with the ions' part from the harmonic modes at Γ. One soft mode can dominate that part in a cell.", "known_error": "These weren't checked against measurements, and defect levels in a quenched cell's gap can inflate them. In 99 chalcogenide cells the electronic constant was a median 6% above that of a method in VASP, and the static one 9%. In this cell, the program warned that the k-points may be too few for this response.", "electronic_dielectric_constant": 11.4, "static_dielectric_constant": 32.7, "mean_born_charges_e": {"Sb": 3.03, "Se": -2.19}}, "notes_on_the_results": {"remarks": ["3 of the 6 melts showed Bragg peaks at first, and ended amorphous only when cooled again, faster.", "1 of the 6 melts ended with crystallites or stacked layers, and is left out."]}, "run_times": ["r²SCAN+rVV10 relaxation, perturbation theory with a field and Allen–Feldman sums in our DFT code (100 atoms): 1,191 s on 16 vCPUs (AMD EPYC)."]}